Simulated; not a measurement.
{"formula": "Sr3Ag3Sn8", "space_group": "C2/m", "property": "electric field gradients and quadrupole couplings", "method": {"name": "r²SCAN", "program": "dft", "known_error": "In our tests on 74 crystals, 83 quadrupole couplings of various elements lay typically 10% from the measured ones, and within 25% four times in five, though small ones can be far off."}, "notes": ["The gradients are for atoms at rest. Vzz is the tensor's principal value of largest size. A coupling is the size of eQVzz/h, for the isotope's tabulated quadrupole moment Q (Stone, IAEA, INDC(NDS)-0833, 2021). A site's number counts its element's sites in the structure's order.", "Spin–orbit coupling is left out, which can move the gradients at and beside Sn. In our tests it moved some heavy elements' by next to nothing, and Bi's in Bi₂Se₃ by over half.", "The remaining notes are on the crystal's structure and ground state.", "r²SCAN puts grey tin, the reference for Sn, about 0.1 eV per atom too far below white tin, the metal (against the real difference in Mehl et al., arXiv:2010.07168). So a metal's formation energy can be about 0.1 eV too high for each Sn atom, as our fit to measured intermetallics also finds, with a wide scatter. That changes its energy above the hull only where elemental Sn is a competing phase."], "caution": "Some of these results are doubtful; see the notes after them.", "structure": {"cell": {"a": 17.524, "b": 5.042, "c": 10.525, "beta": 125.02}, "sites": [["Sr", "2a", 0, 0, 0], ["Sr", "4i", 0.3004, 0, 0.3113], ["Ag", "2c", 0, 0, 0.5], ["Ag", "4i", 0.3387, 0, 0.6915], ["Sn", "4i", 0.1415, 0, 0.4212], ["Sn", "4i", 0.1519, 0, 0.8735], ["Sn", "4i", 0.3505, 0, 0.9668], ["Sn", "4i", 0.499, 0, 0.3132]], "relaxed_in": "r²SCAN", "starting_structure": "a calculated one from the Alexandria database"}, "values": {"sites": {"Sr1": {"Vzz_1e21_V_per_m2": -1.67, "asymmetry": 0.31, "Vzz_axis": "at 67° to its shortest bond (to Sn)", "isotope": "87Sr", "quadrupole_coupling_size_MHz": 12.3, "highest_NQR_line_MHz": 2.03}, "Sr2": {"Vzz_1e21_V_per_m2": 1.28, "asymmetry": 0.17, "Vzz_axis": "towards a neighbouring Sn", "isotope": "87Sr", "quadrupole_coupling_size_MHz": 9.41, "highest_NQR_line_MHz": 1.56}, "Ag1": {"Vzz_1e21_V_per_m2": -4.03, "asymmetry": 0.03}, "Ag2": {"Vzz_1e21_V_per_m2": 1.57, "asymmetry": 0.23}, "Sn1": {"Vzz_1e21_V_per_m2": -15.2, "asymmetry": 0.25}, "Sn2": {"Vzz_1e21_V_per_m2": -13.0, "asymmetry": 0.03}, "Sn3": {"Vzz_1e21_V_per_m2": -4.38, "asymmetry": 0.31}, "Sn4": {"Vzz_1e21_V_per_m2": -10.7, "asymmetry": 0.81}}}, "ground_state": {"method": "r²SCAN", "program": "dft", "energy_above_hull_meV_per_atom": 68, "magnetic_order": "none"}, "notes_on_the_results": {"notes": ["At Ag1, Ag2, Sn1, Sn2, Sn3 and Sn4, a coarser mesh of k-points may change the gradient by up to a quarter, or by 0.04 × 10²¹ V/m² where it is small.", "Where the asymmetry is near 1, Vzz's sign and axis say little."]}, "run_times": {"this_property": ["r²SCAN single point with electric field gradients, 2 runs (14 atoms): 14 s (240 k-points) and 31 s (540 k-points) on 16 vCPUs (AMD EPYC)."]}}